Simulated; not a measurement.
{"formula": "HgZnTe2", "space_group": "P-4m2", "property": "point defect", "of": {"defect": "Co on Zn's site"}, "method": {"name": "r²SCAN+rVV10 supercell at one k-point, searched from several starting structures in PBEsol, corrected for its size, and set against HSE06's band edges", "program": "VASP 6.6.1, with our DFT code for the band edges and the permittivity, and pydefect 0.10.1 for the correction", "known_error": "Twenty-nine levels of Ti to Cu, nearly all in tetrahedral semiconductors, were 0.2 eV from measured ones on average, but both in gaps of over 3.5 eV were 0.8 too high; formation energies were 0.5 eV off for Schottky and Frenkel pairs, nearly all in halides, and a like calculation of neutral oxygen vacancies was 0.8 eV off."}, "notes": ["Where Co has a partly filled d or f shell, its levels are less sure, since r²SCAN misplaces such a shell.", "The remaining notes are on the crystal's structure and ground state.", "The ground state's two gaps alone don't show whether spin–orbit coupling has inverted the bands.", "Without spin–orbit coupling, a narrow gap in r²SCAN+rVV10 of a compound of Sb, Te, Hg or Tl can be too wide as well as too narrow.", "With spin–orbit coupling a gap in r²SCAN+rVV10 is usually too narrow, unless the bands are inverted, so it needn't be nearer the real one than the gap without."], "caution": "Some of these results are doubtful; see the notes after them.", "values": {"host_band_gap_eV": 0.97, "stable_charges": [0, -1], "transition_levels": [{"charges": "0/-1", "above_valence_band_eV": 0.96, "below_conduction_band_eV": 0.01}], "formation_energy_with_fermi_level_at_valence_band_top_eV": {"+2": 1.25, "0": 0.32, "-1": 1.28, "-2": 3.21}, "formation_energy_with_fermi_level_in_mid_gap_eV": 0.32, "growth_for_these_energies": {"favours_the_defect": "most", "chemical_potentials_from_elements_at_0_K_eV": {"Co": 0.0, "Zn": -0.78}, "in_equilibrium_with": ["the phases into which the crystal would decompose, in its place", "elemental Co", "solid ZnTe from the Materials Project", "solid CoTe₂ from the Materials Project"]}, "unpaired_electrons": {"0": 3, "-1": 2}}, "structure": {"cell": {"a": 4.439, "c": 6.341}, "sites": [["Hg", "1a", 0, 0, 0], ["Zn", "1c", 0.5, 0.5, 0.5], ["Te", "2g", 0, 0.5, 0.2717]], "relaxed_in": "r²SCAN+rVV10", "starting_structure": "a calculated one from the Materials Project"}, "ground_state": {"method": "r²SCAN+rVV10", "program": "our DFT code", "energy_above_hull_meV_per_atom": 11, "magnetic_order": "none"}, "notes_on_the_results": {"notes": ["Charges from +3 to −3 were calculated, in a supercell of 48 atoms whose images lie 11.8 Å apart. There, at one mean-value k-point, away from Γ, VASP relaxed 35 defect structures with PBEsol, and then, with r²SCAN+rVV10, the best at each charge that the defect held. A relaxation stops, often at its first step in the second functional, once it is predicted to gain under 4 meV more in the first or 8 meV in the second, and that gain is counted. One that runs out of steps may have up to 50 meV left. The size correction (after Kumagai and Oba) uses a static permittivity of 14.2 to 17.1 by axis. Across a direct gap of only 0.54 eV that permittivity may be too large, and so the correction too small.", "Aligned by the mean electrostatic potential, HSE06's valence-band top lies 0.22 eV below r²SCAN+rVV10's, and its conduction-band bottom 0.24 eV above r²SCAN+rVV10's, whose gap is 0.51 eV with the supercell's settings. These values leave out spin–orbit coupling, which narrows the ground state's gap by 0.25 eV. Unless it is said below, a deep level stays put while those edges move, so its depth changes by that edge's shift.", "No positive state was found to be stable in the gap (though the crossing (+2/0) lies only 0.47 eV inside the valence band).", "At a charge of 0, with three unpaired electrons and 86% of the atoms' spin on one Co, it has 4 Te at 2.59 Å, where Zn had 4 Te at 2.65 Å. At a charge of −1, with two unpaired electrons and 94% of the atoms' spin on one Co, it has 4 Te at 2.57 Å, where Zn had 4 Te at 2.65 Å.", "These energies put the crystal 11 meV per atom above its competing phases of other formulas, which is within the functional's error, so it is taken as level with them, which narrows the chemical potentials' range or fixes them.", "With the Fermi level at the valence-band top, the formation energy is 1.79 eV at a charge of +3 and 5.40 eV at −3. By these runs those charges are never stable, and in a larger cell the defect may not keep them.", "At a charge of +2 and −2, where it isn't stable, the last carriers may be the band's own, which only so small a cell holds near the defect. The level (0/−1) lies inside r²SCAN's own conduction band, and would leave the gap if it moved with that edge to HSE06's. The level (0/−1) lies so near the conduction-band bottom that the charge −1 may not be stable. Only the nearest neighbours are listed, so longer bonds may be left out.", "The remaining notes are on the crystal's structure and ground state.", "Another structure of this formula, one built by analogy in space group I-42d, lies 8 meV per atom below the crystal."]}, "run_times": {"this_property": ["Our DFT code, r²SCAN single point, 2 runs (4 atoms): 7 s (72 k-points) and 8 s (294 k-points) on 4 vCPUs (AMD EPYC).", "Our DFT code, r²SCAN single point with band energies, 2 runs (4 atoms, 245 k-points): 7 s (bands at 3 k-points) and 15 s (bands at 100 k-points) on 4 vCPUs (AMD EPYC).", "Our DFT code, HSE06 single point (4 atoms, 108 k-points): 26 s on 16 vCPUs (Intel Xeon).", "Our DFT code, r²SCAN single point with band energies (4 atoms, 245 k-points, bands at 4 k-points): 8 s on 4 vCPUs (Intel Xeon).", "Our DFT code, r²SCAN DFPT Γ-point phonons, permittivity and Born charges with their ground state (4 atoms, 294 k-points, further k-points of its own for the field's response): 88 s on 16 vCPUs (Intel Xeon).", "pydefect, finite-size charge corrections, 41 runs: 2 to 4 s each on 4 vCPUs, summing to 1.9 min.", "Its runs, timed or not, include those on the perfect crystal, and any on an element, but not those behind its hull of competing phases."]}}